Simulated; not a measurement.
{"formula": "C3H5N5", "space_group": "P2_1/c", "property": "refractive index and optical absorption", "method": {"name": "r²SCAN+rVV10 by independent particles, moved to HSE06's gap, without excitons, local fields, phonons or spin–orbit coupling", "program": "dft", "known_error": "In our tests on three crystals of molecules or rare-gas atoms the refractive index was 6 to 9% too high, partly because their relaxed cells are denser than the measured ones."}, "notes": ["Local fields, which are strong in a molecule or a molecular ion, would lower the index most along its bonds, and can halve the birefringence.", "The onsets rest on HSE06's gap, which is too narrow in such crystals, and leave out excitons, which lower a real edge and so take back much of that error, or reverse it. In our two tests, that gap lay 0.3 and 0.4 eV above the measured edge of absorption.", "The remaining notes are on the crystal's structure and ground state.", "In a crystal of molecules, the gap in r²SCAN+rVV10 was typically 35 to 45% narrower than by G₀W₀ in our tests."], "values": {"refractive_index_at_long_wavelengths": 1.79, "electronic_permittivity": 3.21, "refractive_index_at_589_nm": 1.83, "refractive_index_at_589_nm_by_polarisation": {"along b": 1.59, "at 47° from c": 1.79, "at 37° from a": 2.08}, "birefringence_at_long_wavelengths": 0.448, "birefringence_at_589_nm": 0.498, "abbe_number": 28, "onset_of_direct_absorption_at_1_per_μm_eV": 5.18, "onset_above_band_gap_eV": 0.26, "onset_of_direct_absorption_at_10_per_μm_eV": 5.24, "direct_absorption_at_589_nm_per_μm": 0, "efficiency_of_an_ideal_solar_cell_0.5_μm_thick_by_direct_absorption_percent": 0.0}, "structure": {"cell": {"a": 9.838, "b": 3.546, "c": 12.776, "beta": 100.03}, "sites": [["C", "4e", 0.1295, 0.209, 0.1299], ["C", "4e", 0.2969, 0.1748, 0.028], ["C", "4e", 0.3364, 0.547, 0.6958], ["H", "4e", 0.037, 0.7619, 0.7943], ["H", "4e", 0.0598, 0.5604, 0.9219], ["H", "4e", 0.2708, 0.171, 0.3724], ["H", "4e", 0.4055, 0.6772, 0.7619], ["H", "4e", 0.4344, 0.1448, 0.9244], ["N", "4e", 0.0027, 0.1867, 0.641], ["N", "4e", 0.1694, 0.2141, 0.5372], ["N", "4e", 0.2109, 0.0377, 0.2134], ["N", "4e", 0.3383, 0.2286, 0.9355], ["N", "4e", 0.3873, 0.0102, 0.1078]], "relaxed_in": "r²SCAN+rVV10", "starting_structure": "a measured one from the Crystallography Open Database"}, "ground_state": {"method": "r²SCAN+rVV10", "program": "dft", "energy_above_hull_meV_per_atom": 47, "magnetic_order": "none"}, "notes_on_the_results": {"notes": ["Every transition is moved up by 0.97 eV, which makes the least direct gap 5.10 eV, as in HSE06. The band gap in HSE06 is 4.92 eV, and without phonons nothing is absorbed between the two.", "The transition across r²SCAN+rVV10's least direct gap, at Γ, is forbidden or nearly so: its Kane energy 2|p|²/m is under 0.01 eV. The first transition at that point whose mean Kane energy is 1 eV or more lies 0.23 eV higher.", "The polarisations' onsets lie close together: their spread, from where one reaches 1 per μm to where all do, is 0.07 eV.", "Up to 12 eV, the mean ε₂, smoothed by 0.1 eV, has peaks of 4.5 at 5.5 eV, 8.1 at 6.4 eV and 3.0 at 8.1 eV.", "The remaining notes are on the crystal's structure and ground state.", "Its volume ends 6% smaller than in the measured structure from which it began. The calculation leaves out thermal and zero-point expansion."]}, "run_times": {"this_property": ["HSE06 single point with band energies (52 atoms, 18 k-points, bands at 6 k-points): 28 s on 16 vCPUs (Intel Xeon).", "r²SCAN+rVV10 single point with independent-particle optics (52 atoms, 42 k-points, 199 bands, k·p interpolation between the k-points): 29 s on 16 vCPUs (Intel Xeon).", "r²SCAN+rVV10 single point with independent-particle optics (52 atoms, 42 k-points, 1 k-point for the optics, 75 empty bands): 18 s on 16 vCPUs (Intel Xeon).", "Together these used 20 vCPU-minutes."]}}